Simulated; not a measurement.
{"series": "Guests making the same hops into vacancies of amorphous Ir₄₅Ta₅₅, in which only the guest changes", "guest": "Zr", "host": "amorphous Ir₄₅Ta₅₅", "what": "One Zr atom on a site of Ir or Ta, hopping into a vacancy of that site's element beside it. A real glass needn't diffuse by vacancies, which can close up, above all when it's warm.", "method": "Plane-wave PAW DFT in our DFT code, in neutral cells at the host's own lattice, with a Gaussian smearing of 0.1 eV and no vibrational terms. r²SCAN relaxed the atoms to about 0.025 eV/Å, and ran climbing-image elastic bands to 0.06, at the one k-point (¼, ¼, ¼) and without the program's default test that a top has only one unstable direction. Its energies are single points with a search for lower electronic states, on a shifted 2×2×2 mesh, with a smooth cutoff centred on 570 eV, and are extrapolated to no smearing. PBEsol and RPBE have the same structures, scaled to the host's volume in that functional, with no relaxation or search of their own, so a very low barrier can come out negative. They start from r²SCAN's state, or for a foreign guest from V to Ni afresh, with a moment on it.", "search": "The learned potential PET-MAD-S 1.6 tried 24 random vacancies, each with up to three of its nearest like atoms. 20 stayed open at both ends of a hop with a barrier, and each took its easiest such hop. r²SCAN ran 12 of them for the host's own atom, and these are among those that it confirmed. So they aren't a fair sample of all its sites, and probably favour that atom over a guest. A guest starts from that atom's band. The potential also relaxed three bowed paths for it, and r²SCAN ran the lowest that went another way, if that was about as low. Other neighbours' hops, and the vacancy's way back round the guest, weren't tried.", "definitions": "The substitution energy is that of exchanging a host atom for the guest, with both elements as reservoirs. It and the binding count from any lower state to which the host relaxed once its atom was put back (host_settled_by_eV). A vacancy's formation energy is against its own element too. The binding is positive where the guest makes the vacancy cheaper to form. The barrier is the path's top over its start. The activation over the host's own atom is the guest's barrier, less that atom's on the same hop and less the binding. An element's reference is its crystal, relaxed in each functional: hexagonal close-packed Zr; face-centred cubic Ir; body-centred cubic Ta. A rate is (kT/h) exp(−barrier/kT), with that prefactor assumed, for a guest that is already at the start. It ignores the hop back, and so is no rate of diffusion. Neighbours lie within 0.45 Å of the sum of the two covalent radii. Charges and volumes are Bader's, and are null where the program warned of unstable basins at or beside the guest, and for Be, whose charges proved erratic. Moments are Hirshfeld's, and in a host that is otherwise no magnet a small one on the cell alone may be an artefact. atoms_near lists those within 3.6 Å of the guest, by their x, y and z from it in Å. band is at the one k-point, and gives each image's distance of the guest from its start in Å, and its energy in eV. Of the other bands, an unfinished one was usually stopped as too high, so its top is no saddle, and one to no well ends under 0.05 eV below its top. band's_warnings are the program's own codes. estimated_change_at_a_relaxed_volume_eV comes from the pressures and the bulk modulus, and isn't included in any value.", "lab_check": "This missed its check. In 14 cases in glasses of metals alone, changes between guests in the main method's mean activation over the host's own atom were set against those in measured activation energies of diffusion (Hahn et al., 1987; Dörner and Mehrer, 1991; Sharma et al., 1994; Faupel et al., 2003). They were off by a mean of 0.28 eV, or 99% of their measured size, and 3 of the 6 over 0.3 eV had the right sign. No barrier, binding, substitution energy or vacancy's energy was checked by itself.", "known_errors": "Sites differ, and one guest's barriers in one host scatter by a median 60% of their mean. A missed path leaves a barrier too high. Twice as many bowed paths from another seed moved 48 barriers by a mean of 0.000 eV (0.0% of their mean size). Going from the one k-point to the mesh moved 1309 barriers of voids and vacancies by a mean of 0.05 eV (5% of their mean size), and a 3×3×3 mesh then moved 16 voids' barriers by a mean of 0.02 eV (1% of their mean size). VASP's r²SCAN, on the same structures, differed from 23 barriers by a mean of 0.005 eV (0.5% of their mean size). The test of a top's order left 13 voids' barriers unchanged, 12 of them in metallic glasses. Three more, in trial cells of nitrides, gave no comparison, as the repeat found a lower start. No larger cell was tried.", "the_host": {"cells": "3 periodic cells with no surface, chosen from four or five for a low energy and no strong Bragg peak, though so small a cell can be partly ordered or demixed. Learned potentials quenched them from the melt (NEP89, under 1 GPa, at about 40 and 100 K/ps; PET-MAD-S 1.6 at about 70 K/ps). The learned PET-MAD-S 1.6 annealed each briefly and kept whichever of 630 or more local disturbances, swaps of unlike atoms among them, lowered it, and r²SCAN relaxed it to about zero stress. Such a glass can still settle further, and a deposited film can be more porous, less pure or crystalline.", "atoms_in_a_cell": {"Ir": 45, "Ta": 55}, "in_r²SCAN_without_spin": {"density_g_cm3": 18.39, "one_cell's_rough_bulk_modulus_GPa": 260, "states_at_the_Fermi_level_per_eV_and_atom": 0.63, "mean_Bader_charges_e": {"Ir": -1.43, "Ta": 1.17}}}, "over_the_hops": {"on_Ir_sites": {"substitution_energy_eV": {"count": 2, "mean": {"r²SCAN": 1.21, "PBEsol": 1.02, "RPBE": 1.07}, "r²SCAN's_range": [0.96, 1.47], "r²SCAN's_standard_error": 0.26, "methods'_agreement_beyond_0.05_eV": {"on_each_member's_sign": {"agree": 2, "disagree": 0}, "on_each_pair's_order": {"agree": 1, "disagree": 0}}}, "binding_to_the_vacancy_eV": null, "barrier_eV": null, "activation_over_the_host's_own_atom_eV": null}, "on_Ta_sites": {"substitution_energy_eV": {"count": 2, "mean": {"r²SCAN": 0.42, "PBEsol": 0.33, "RPBE": 0.37}, "r²SCAN's_range": [0.31, 0.54], "r²SCAN's_standard_error": 0.12, "methods'_agreement_beyond_0.05_eV": {"on_each_member's_sign": {"agree": 2, "disagree": 0}, "on_each_pair's_order": {"agree": 1, "disagree": 0}}}, "binding_to_the_vacancy_eV": null, "barrier_eV": null, "activation_over_the_host's_own_atom_eV": null}}, "hops": [{"hop": 1, "cell": 1, "between_sites_of": "Ta", "no_barrier": "The guest hardly rests at its start, as its path rises by under 0.05 eV, on the band or in the single points.", "no_binding": "The guest's places with and without the vacancy are 1.1 Å apart, so the difference between two sites might count as binding.", "substitution_energy_eV": {"r²SCAN": 0.31, "PBEsol": 0.24, "RPBE": 0.27}, "barrier_of_the_host's_own_atom_eV": {"r²SCAN": 0.3, "PBEsol": 0.21, "RPBE": 0.27}, "vacancy's_formation_energy_with_no_guest_eV": {"r²SCAN": 1.76, "PBEsol": 1.9, "RPBE": 1.63}, "in_r²SCAN": {"with_no_vacancy": {"distance_from_the_site_Å": 0.0, "neighbours": {"Ir": {"count": 6, "shortest_Å": 2.59, "mean_Å": 2.77}, "Ta": {"count": 6, "shortest_Å": 2.76, "mean_Å": 3.0}}, "charge_e": 1.39, "volume_Å³": 12.5, "moment_μB": 0.0}, "at_the_start": {"neighbours": {"Ir": {"count": 8, "shortest_Å": 2.58, "mean_Å": 3.08}, "Ta": {"count": 5, "shortest_Å": 2.93, "mean_Å": 3.24}}, "charge_e": 1.65, "volume_Å³": 14.2, "moment_μB": 0.0, "atoms_near": "Ir 1.49 1.80 -1.10; Ir 1.60 -2.29 -0.21; Ir -1.12 2.64 -0.20; Ta -1.43 -2.22 1.26; Ir -0.30 1.70 2.39; Ta -2.73 0.41 1.33; Ta 3.10 0.00 -0.30; Ir -0.12 -0.90 3.04; Ta -0.88 -2.73 -1.55; Ir -2.90 -1.25 -0.83; Ir 2.30 2.03 1.39; Ir -0.40 2.12 -2.86"}}}, {"hop": 2, "cell": 1, "between_sites_of": "Ta", "no_barrier": "The guest hardly rests at its start, as its path rises by under 0.05 eV, on the band or in the single points.", "no_binding": "The pair falls from its start with hardly any barrier, so that is no resting place.", "substitution_energy_eV": {"r²SCAN": 0.54, "PBEsol": 0.42, "RPBE": 0.47}, "barrier_of_the_host's_own_atom_eV": {"r²SCAN": 0.8, "PBEsol": 0.68, "RPBE": 0.75}, "vacancy's_formation_energy_with_no_guest_eV": {"r²SCAN": 2.48, "PBEsol": 2.58, "RPBE": 2.29}, "in_r²SCAN": {"with_no_vacancy": {"distance_from_the_site_Å": 0.1, "neighbours": {"Ir": {"count": 4, "shortest_Å": 2.72, "mean_Å": 2.81}, "Ta": {"count": 9, "shortest_Å": 2.79, "mean_Å": 3.06}}, "charge_e": 1.19, "volume_Å³": 13.2, "moment_μB": 0.0}, "at_the_start": {"neighbours": {"Ir": {"count": 5, "shortest_Å": 2.69, "mean_Å": 2.95}, "Ta": {"count": 8, "shortest_Å": 2.91, "mean_Å": 3.25}}, "charge_e": 1.54, "volume_Å³": 14.5, "moment_μB": 0.0, "atoms_near": "Ir -0.35 -0.49 2.62; Ir 2.33 -0.22 -1.36; Ir -0.26 0.04 -2.81; Ta 2.28 -1.15 1.39; Ta -1.70 2.16 -1.10; Ta -2.76 0.46 1.12; Ir -1.05 2.26 1.89; Ta -2.78 -0.69 -1.74; Ta 2.93 1.62 0.42; Ta 1.20 2.36 -2.13; Ta 0.80 3.28 0.55; Ir 1.30 -3.17 -0.17; Ta 1.52 1.40 2.88"}}}, {"hop": 3, "cell": 2, "between_sites_of": "Ir", "no_barrier": "Beside this guest, a host atom (Ta) moved into the vacancy, so the guest doesn't make this hop.", "no_binding": "The vacancy didn't stay open beside this guest.", "substitution_energy_eV": {"r²SCAN": 1.47, "PBEsol": 1.21, "RPBE": 1.28}, "barrier_of_the_host's_own_atom_eV": {"r²SCAN": 1.31, "PBEsol": 1.44, "RPBE": 1.19}, "vacancy's_formation_energy_with_no_guest_eV": {"r²SCAN": 3.1, "PBEsol": 3.02, "RPBE": 2.92}, "in_r²SCAN": {"with_no_vacancy": {"distance_from_the_site_Å": 0.2, "neighbours": {"Ir": {"count": 6, "shortest_Å": 2.61, "mean_Å": 2.8}, "Ta": {"count": 7, "shortest_Å": 2.83, "mean_Å": 3.0}}, "charge_e": 1.33, "volume_Å³": 12.4, "moment_μB": 0.0}, "at_the_start": {"neighbours": {"Ir": {"count": 5, "shortest_Å": 2.63, "mean_Å": 2.84}, "Ta": {"count": 9, "shortest_Å": 2.76, "mean_Å": 3.11}}, "charge_e": 1.18, "volume_Å³": 13.1, "moment_μB": 0.0, "atoms_near": "Ir 1.15 2.30 0.52; Ta 2.55 -0.84 0.65; Ir -1.96 -1.96 0.29; Ir -0.04 -1.94 2.05; Ta -1.05 -0.87 -2.48; Ta 0.76 0.45 2.73; Ta -2.83 0.48 -0.26; Ta 0.91 1.66 -2.26; Ta 0.53 -2.88 -0.45; Ir -1.32 1.91 1.86; Ir -1.24 2.60 -0.88; Ta 2.14 -1.11 -2.15"}}}, {"hop": 4, "cell": 3, "between_sites_of": "Ir", "no_barrier": "From both sites the guest relaxed to within 1 Å of one place, so it makes no hop between them.", "no_binding": "The guest's places with and without the vacancy are 1.3 Å apart, so the difference between two sites might count as binding.", "doubts": ["At the start, the guest lies over 1 Å from its place in the hop of the host's own atom."], "substitution_energy_eV": {"r²SCAN": 0.96, "PBEsol": 0.83, "RPBE": 0.85}, "barrier_of_the_host's_own_atom_eV": {"r²SCAN": 0.81, "PBEsol": 0.84, "RPBE": 0.77}, "vacancy's_formation_energy_with_no_guest_eV": {"r²SCAN": 2.31, "PBEsol": 2.32, "RPBE": 2.15}, "in_r²SCAN": {"with_no_vacancy": {"distance_from_the_site_Å": 0.4, "neighbours": {"Ir": {"count": 4, "shortest_Å": 2.61, "mean_Å": 2.77}, "Ta": {"count": 9, "shortest_Å": 2.84, "mean_Å": 3.15}}, "charge_e": 1.39, "volume_Å³": 13.3, "moment_μB": 0.0}, "at_the_start": {"neighbours": {"Ir": {"count": 4, "shortest_Å": 2.54, "mean_Å": 2.98}, "Ta": {"count": 10, "shortest_Å": 2.77, "mean_Å": 3.27}}, "charge_e": 1.33, "volume_Å³": 14.7, "moment_μB": 0.0, "atoms_near": "Ir -1.86 -0.20 -1.71; Ta 2.75 0.16 0.34; Ta -1.44 -2.01 1.32; Ta -0.19 2.04 -2.13; Ta 1.14 1.80 2.15; Ir -0.95 0.34 2.88; Ir 2.17 0.88 -2.10; Ta 1.34 -1.41 2.49; Ir 1.46 2.83 -0.20; Ta 1.04 -3.22 0.12; Ta -0.84 -2.70 -1.97; Ta 1.93 -1.93 -2.30"}}}], "run_times": ["r²SCAN relaxations and elastic bands in our DFT code, for a hop into a vacancy, 3 runs (99 atoms): 33 to 50 s each on one H200.", "searches for lower electronic states, and single points in r²SCAN, PBEsol and RPBE, in our DFT code, 6 runs (99 to 100 atoms): 58 to 162 s each on one H200.", "a search for paths on the learned potential PET-MAD-S 1.6, 4 runs (99 atoms): 32 to 870 s each on 4 vCPUs (AMD EPYC, Intel Xeon).", "r²SCAN relaxations and elastic bands in our DFT code, for a hop into a vacancy, 5 runs (99 atoms): 30 to 74 s each on one H100.", "searches for lower electronic states, and single points in r²SCAN, PBEsol and RPBE, in our DFT code, 9 runs (99 to 100 atoms): 58 to 188 s each on one H100.", "r²SCAN relaxations in our DFT code, of a guest on the host's site, 4 runs (100 atoms): 398 to 489 s each on 8 vCPUs (AMD EPYC 9755).", "r²SCAN relaxation of an element's crystal in our DFT code, 3 runs (1 to 2 atoms): 9 to 25 s each on 8 vCPUs (AMD EPYC).", "PBEsol relaxation of an element's crystal in our DFT code, 3 runs (1 to 2 atoms): 7 to 16 s each on 8 vCPUs (AMD EPYC).", "RPBE relaxation of an element's crystal in our DFT code, 3 runs (1 to 2 atoms): 7 to 20 s each on 8 vCPUs (AMD EPYC)."]}